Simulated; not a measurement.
{"formula": "Sr2SnO4", "space_group": "P4_2/ncm", "property": "vacancy", "of": {"defect": "Sn vacancy", "charge": 0}, "method": {"name": "r²SCAN supercell, relaxed in a fixed cell", "program": "dft", "known_error": "In 25 pure metals the vacancy's energy was 0.3 eV from the measured one on average and up to 1.1 eV off, and five vacancies other than O's in compounds with a gap were 0.2 to 1.1 eV too low; no alloy or metallic compound was checked, and of magnetic compounds only two oxides, whose O vacancies were 0.3 and 0.9 eV too high."}, "notes": ["Those differ slightly, which adds to the error of any difference between the runs, and can by itself fail a check.", "It is in a supercell of 112 atoms that repeats every 11.5 Å.", "In the compound the chemical potential of Sn is at most its element's, and wherever it is lower, the vacancy costs less by as much.", "Only the neutral defect was calculated, though in a crystal with a gap a charged one may cost less.", "The values leave out spin–orbit coupling.", "The remaining notes are on the crystal's structure and ground state.", "The gap in r²SCAN is typically 20 to 30% too narrow, by our tests."], "caution": "Some of these results are doubtful; see the notes after them.", "values": {"formation_energy_with_its_atom_put_in_its_element_eV": 10.13, "the_same_with_no_atom_moved_eV": 12.19, "element_as": "grey Sn (space group Fd-3m)", "change_of_net_moment_muB": 2.0}, "structure": {"origin_choice": 2, "cell": {"a": 5.773, "c": 12.502}, "sites": [["Sr", "8i", 0.0116, 0.0116, 0.1468], ["Sn", "4c", 0, 0, 0.5], ["O", "4a", 0.75, 0.25, 0], ["O", "4e", 0.25, 0.25, 0.4753], ["O", "8i", 0.0364, 0.0364, 0.6628]], "relaxed_in": "r²SCAN", "starting_structure": "a calculated one from the Materials Project"}, "ground_state": {"method": "r²SCAN", "program": "dft", "energy_above_hull_meV_per_atom": 0, "magnetic_order": "none"}, "notes_on_the_results": {"notes": ["Relaxing moves the nearest atoms: 6 O by 0.01 to 0.13 Å outwards. That counts only the distance from the site, and the whole move is up to 1.86 Å. The distances that shorten by 0.4 Å or more, to under 3.6 Å, are 1 O–O from 2.91 to 1.33 Å, 1 O–Sr from 4.54 to 2.83 Å, 2 O–Sr from 4.77 to 3.57 Å and 2 O–O from 4.28 to 3.12 Å.", "The crystal's gap in r²SCAN is 3.62 eV, and the vacancy leaves 2.0 empty states in it, about 1.1 eV above the valence band. Its filled levels lie up to about 0.2 eV above the valence band.", "Many real oxides, nitrides and halides trap a hole on one or two anions beside a cation's vacancy, and a functional without exact exchange tends to spread it. So such a vacancy's empty levels may lie much deeper in the gap, and nothing here shows that it is a shallow acceptor.", "A learned potential (PET-OMat) gave DFT its first guess. It also pushed the atoms around this vacancy to look for other minima, and the lowest that it reached in that way led DFT to the form that counts. Such a search can miss a still lower one. Six further starting structures for DFT had a new bond or two between the vacancy's anions. Those gave no clearly lower form. Also relaxed: the same site from a starting structure with bonded anions, 0.12 eV higher (its largest move is O's 2.31 Å and its shortest new contact is O–O at 1.34 Å); the same site from a starting structure with bonded anions, 0.35 eV higher (its largest move is O's 1.11 Å, its shortest new contact is O–O at 1.50 Å and its highest filled level lies about 0.7 eV above the valence band); the same site from a starting structure with bonded anions, 0.41 eV higher (its largest move is O's 1.72 Å, its shortest new contact is O–O at 1.43 Å and its highest filled level lies about 0.8 eV above the valence band); the same site from its first guess, 1.02 eV higher.", "The remaining notes are on the crystal's structure and ground state.", "The crystal's relaxation began in space group Pccn with 28 atoms in the primitive cell, and ended within 0.03 Å of the higher symmetry of space group P4_2/ncm."]}, "run_times": {"this_property": ["The learned potential PET-OMat, relaxations of a supercell with a vacancy (111 atoms, 1 defect position): 2.7 min on 16 vCPUs (AMD EPYC).", "r²SCAN relaxation in a fixed cell, 15 runs (4 k-points): from 61 s (112 atoms, 6 steps) to 7.4 min (111 atoms, spin-polarised, 10 steps) on 16 vCPUs, summing to 38 min.", "r²SCAN single point, 22 runs: from 16 s (28 atoms, 108 k-points) to 7.8 min (111 atoms, 3×3×3 k-mesh, spin-polarised) on 16 vCPUs (AMD EPYC), summing to 40 min.", "r²SCAN single point (28 atoms, 16 k-points): 17 s on 4 vCPUs (AMD EPYC).", "r²SCAN single point, 2 runs (111 atoms, 4 k-points, spin-polarised): 3.3 to 3.5 min each on 16 vCPUs (AMD EPYC).", "Together these used 23 vCPU-hours.", "Its runs, timed or not, include those on the perfect crystal, but not any shared ones behind its element's energy."]}}